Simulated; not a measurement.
{"formula": "La2Au2SnSi", "space_group": "P3m1", "property": "optical response and colour of a metal", "method": {"name": "r²SCAN", "program": "dft", "known_error": "In our tests on 21 metals, its reflectance near 633 nm missed the measured one by 4 percentage points in the median, but by 19 to 28 in copper, TiN and AuAl₂, and in an earlier test by 38 in VN."}, "notes": ["The spectrum is that of independent particles, without local fields or spin–orbit coupling. The free electrons' damping isn't calculated, but taken as 0.1 eV. The transitions between bands are smeared by 0.1 eV, and their lifetimes, which would smooth peaks and dips, are left out.", "A reflectance is a flat surface's at normal incidence, and the colour is that of its mirror reflection in daylight. They and ε are means over polarisations. The film is free-standing and has that mean ε, and the sunlight is AM1.5G. The sphere is far smaller than the wavelength, and a value for a range is a mean over photon energy.", "r²SCAN puts the filled d bands of Au too high, so any transitions from them begin too low, in a true metal by some tenths of an eV. r²SCAN misplaces the f levels of La, so the transitions from or to them are unreliable.", "The lowest plasmon is taken as the first energy at which ε₁ rises through zero with an ε₂ under 2, or under 5 if that zero is sharp. The strongest peak of energy loss can lie far higher. Over 8 eV ε₁ often grazes zero, so the plasmon can be many eV wide, and another zero could have counted. Its energy hasn't been tested against measurement."], "structure": {"cell": {"a": 4.557, "c": 8.401}, "sites": [["La", "1a", 0, 0, 0], ["La", "1a", 0, 0, 0.4806], ["Au", "1b", "1/3", "2/3", 0.2297], ["Au", "1c", "2/3", "1/3", 0.7124], ["Sn", "1b", "1/3", "2/3", 0.7586], ["Si", "1c", "2/3", "1/3", 0.252]], "relaxed_in": "r²SCAN", "starting_structure": "a calculated one from the Open Quantum Materials Database"}, "values": {"unscreened_plasma_energy_of_free_electrons_eV": 1.8, "least_unscreened_plasma_energy_over_polarisations_eV": 0.88, "polarisation_of_plasmon_and_onset": "across c", "lowest_plasmon_eV": 12.69, "interband_onset_eV": null, "reflectance_percent": {"450 nm": 44, "550 nm": 43, "633 nm": 49, "650 nm": 50}, "permittivity_at_633_nm": {"ε1": 1.5, "ε2": 16}, "interband_ε2": {"0.5 eV": 12, "0.75 eV": 11, "1 eV": 40, "1.25 eV": 42, "1.5 eV": 28, "2 eV": 15, "3 eV": 11, "5 eV": 10}, "colour_CIELAB": {"L*": 72, "a*": 4, "b*": 1, "C*": 4}, "sunlight_absorbed_by_an_opaque_piece_percent": 48, "daylight_through_a_10_nm_film_percent": 32, "width_of_hyperbolic_range_eV": 0.0, "absorption_of_a_small_sphere_in_water_um2_per_um3": {"400 to 700 nm": 17, "700 to 1350 nm": 4.7}, "mean_interband_ε2_from_800_to_2500_nm": 28}, "ground_state": {"method": "r²SCAN", "program": "dft", "energy_above_hull_meV_per_atom": 45, "magnetic_order": "none"}, "notes_on_the_results": {"notes": ["The free electrons' plasma energy is 1.80 eV (2.1 across c and 0.9 along c). The plasmon is given for light polarised across c, where the crystal conducts best. That polarisation's ε₁ first rises through zero at 0.34 eV, but with an ε₂ of 37 that is too damped to count as a plasmon. The lowest zero that is sharp, or has little loss, is the plasmon at 12.69 eV. By axis, the lowest plasmons are: none under 8 eV (a zero at 0.34 eV is too damped) across c and 7.15 eV (a zero at 0.10 eV is too damped) along c.", "Up to 8 eV, the mean ε₂ of the transitions between bands has local peaks of 44 at 1.2 eV and 11 at 5.1 eV. For light polarised across c, the ε₂ of the transitions between bands is already over 1 at 0.3 eV, the lowest energy that is looked at, so no onset is given. A clear window, in which it stays under 1 just above the plasmon, is looked for only where the plasmon lies under 5 eV.", "At 633 nm, by axis, ε is 3.6 + 18i across c and −2.8 + 11i along c.", "Between 0.5 and 5 eV, a small sphere of it in water absorbs with its most prominent peak at 4.52 eV, where its cross-section for each volume is 55 μm² per μm³ and ε is −0.51 + 7.1i. The sphere's plasmon needs ε₁ near −3.5 and a small ε₂.", "From 1.68 eV to 2.15 eV, ε₁ is negative for one polarisation and positive for another, and that is the widest of several such stretches. But to count as hyperbolic it has to be larger in size than ε₂ in both, and no such range is 0.05 eV wide. Within that stretch it comes nearest at 1.88 eV, where ε is 4.1 + 18i across c and −3.7 + 12i along c."]}, "run_times": {"this_property": ["r²SCAN single point with independent-particle optics (6 atoms, 450 k-points, 107 bands, k·p interpolation between the k-points): 1.8 min on 4 vCPUs (AMD EPYC)."]}}